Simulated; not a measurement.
{"subject": "Diffusion of S along the Σ13 (431)[-111] symmetric tilt boundary of Mo (bcc)", "series": ["Solutes and the host's own atoms diffusing along the Σ13 (431)[-111] symmetric tilt boundary of Mo (bcc), in which the moving element changes", "Diffusion of S along grain boundaries of Mo (bcc), in which the boundary changes", "Diffusion of S along the Σ13 (431)[-111] symmetric tilt boundary of metals, in which the host changes"], "method": "Plane-wave PAW r²SCAN, at a cutoff of 450 eV, with no spin–orbit coupling, zero-point energy, tunnelling or entropy. The periodic cell has 160 sites and one defect, 10.3 Å from its images. Its size is fixed, as are the atoms at its second boundary, 12.6 Å away. The perfect crystal's cell has 128 sites, and meshes that are about as dense. A learned potential proposed the defect's forms and the hops between them, some of several atoms at once, within about 4.5 Å of the boundary. An optimiser of ours then relaxed on r²SCAN's forces the forms that might be lowest, and the forms and saddles of the lowest routes, aiming at 0.03 eV/Å, on 4 k-points and with a Gaussian smearing of 0.25 eV. Those runs had no spin. It passed by those of the host's hops that the potential, corrected by the case's DFT results, put about 0.3 eV or more under their route's top. For some lesser hop it found only a path that stays under the route's top, and no saddle. Hops in which atoms pass from site to site in a ring round the cell were left out. Each relaxed hop was traced from end to end, in steps that move no atom by more than about 1 Å, so a short one may have no points but its ends and its top. No frequencies were calculated. Each energy is a single point on 24 k-points, with a search for lower electronic states, extrapolated from a smearing of 0.15 eV. There the program solves a few k-points and interpolates to the rest, and the search's trials take a coarser mesh. The other methods are such single points on r²SCAN's deciding structures, on 24 k-points, scaled to their own volume of Mo: PBEsol (300 eV, lengths × 0.9932) and RPBE (300 eV, lengths × 1.008). Lengths, charges and moments are r²SCAN's. A route is a chain of hops that carries S on without end, at least partly along the named direction, and its migration barrier is its highest point over that defect's lowest form. A guest and its vacancy or extra atom travel together, within about half the cell's width, so routes on which they part are left out. Each activation energy counts from the lowest state in its own cell, so where the boundary binds the mover it can have a higher one than the crystal and still carry more. An activation energy adds the cost of forming that defect from the lowest state of S in the same cell, with the host's atoms taken from or given to the perfect crystal.", "known_errors": "In random cases without a gap, a second search, twice as hard and on another potential, changed the easiest direction's value by 0.03 eV on average (2% of the mean value), and by over 0.1 eV in 4 of 32, and the other direction's by 0.02 eV on average (1% of the mean value), and by over 0.1 eV in 3 of 32. In tests, mostly of metals' grain boundaries, a new search in a cell of about twice the area changed the easiest direction's value by 0.15 eV on average (8% of the mean value), and by over 0.1 eV in 7 of 12, and the other direction's by 0.13 eV on average (6% of the mean value), and by over 0.1 eV in 3 of 11. One ordered boundary or interface at 0 K isn't a real one, which is more disordered and has many routes.", "lab_check": "This sort missed its lab check, of activation energies in metals. Differences between guests in one metal were off by 0.41 eV, or 148% of their measured size. Differences between metals' self-diffusion were off by 0.50 eV, or 54% of their measured size. Most guests' measurements are of the triple product, which includes segregation, and were compared with the route's top over the guest in the perfect crystal. The median of three of our higher-energy boundaries stood for a polycrystal. Each was taken in its easiest direction, though a real polycrystal needs the harder ones too.", "clean_boundary": {"method": "r²SCAN", "crystal": "bcc", "sigma": 13, "disorientation_deg": 27.8, "energy_J_m2": 1.931, "excess_volume_A": 0.25, "work_of_separation_J_m2": 4.53, "roomiest_hole_radius_A": 2.06, "roomiest_hole_radius_in_the_bulk_A": 1.76, "repeat_in_coincidence_cells": 1, "found_by": "A search of 2,399 trials on interatomic potentials, ranked by the learned PET-MAD, varied the grains' slide, the boundary's number of atoms and its repeat, at the crystal's composition. r²SCAN relaxed the lowest candidates, and this is the lowest of those that ended soundly, or the simplest that ties with it."}, "in_the_perfect_crystal": [{"defect": "S on a site", "searched": {"PET-MAD": {"starts": 5, "forms": 1}, "r²SCAN": {"forms": 1}}, "forms": [{"form": "A", "S": {"neighbours_A": {"Mo": [2.55, 2.57, 2.59, 2.61, 2.82, 2.85, 2.87, 2.9, 2.97, 3.16, 3.17]}, "next_atom_beyond_those_A": 3.2, "Voronoi_volume_A3": 15.5, "from_the_nearest_Mo_site_A": 0.23, "Bader_charge_e": -1.05}, "over_the_lowest_form_eV": {"r²SCAN": 0.0}}], "lowest_form_over_the_lowest_state_of_S_here_eV": {"r²SCAN": 0.0, "PBEsol": 0.0, "RPBE": 0.0}}, {"defect": "S in place of Mo, with one Mo vacancy", "not_calculated": "The learned potential put this defect's forms, and any routes that it found, over 1 eV above another's."}, {"defect": "S as an interstitial, or on a site beside an interstitial Mo atom", "searched": {"PET-MAD": {"starts": 35, "forms": 1, "paths": 18}, "r²SCAN": {"forms": 1, "paths": 1}}, "forms": [{"form": "A", "S": {"neighbours_A": {"Mo": [2.14, 2.14, 2.3, 2.3, 2.3, 2.3]}, "next_atom_beyond_those_A": 3.56, "Voronoi_volume_A3": 11.3, "from_the_nearest_Mo_site_A": 1.57, "Bader_charge_e": -1.26}, "over_the_lowest_form_eV": {"r²SCAN": 0.0}}], "lowest_form_over_the_lowest_state_of_S_here_eV": {"r²SCAN": 2.59, "PBEsol": 2.84, "RPBE": 2.5}, "main_hops": [{"hop": 1, "between_forms": ["A", "A"], "atoms_that_move_A": [["S", 1.58]], "S_at_the_top": {"neighbours_A": {"Mo": [2.15, 2.15, 2.18, 2.23]}, "next_atom_beyond_those_A": 2.58, "Voronoi_volume_A3": 12.0, "Bader_charge_e": -1.17}, "top_over_its_two_ends_eV": {"r²SCAN": [0.31, 0.31]}, "top_over_the_lowest_form_eV": {"r²SCAN": 0.31}}], "lowest_route_in_any_direction": {"hops_in_a_repeat": 2, "repeat_A": 3.15, "highest_hop": 1, "migration_barrier_eV": {"r²SCAN": 0.31, "PBEsol": 0.27, "RPBE": 0.25}}}], "at_the_boundary": [{"defect": "S on a site", "searched": {"PET-MAD": {"starts": 23, "forms": 7}, "r²SCAN": {"forms": 2}}, "forms": [{"form": "A", "S": {"height_A": 0.77, "neighbours_A": {"Mo": [2.37, 2.41, 2.46, 2.48, 2.68, 2.75, 2.82]}, "next_atom_beyond_those_A": 3.11, "Voronoi_volume_A3": 14.5, "from_the_nearest_Mo_site_A": 0.25, "Bader_charge_e": -1.18}, "over_the_lowest_form_eV": {"r²SCAN": 0.0}}], "lowest_form_over_the_lowest_state_of_S_here_eV": {"r²SCAN": 0.16, "PBEsol": 0.07, "RPBE": 0.15}}, {"defect": "S in place of Mo, with one Mo vacancy", "searched": {"PET-MAD": {"starts": 281, "forms": 267, "paths": 469}, "r²SCAN": {"forms": 12, "paths": 12, "further_tops_looked_at": 18}}, "forms": [{"form": "A", "S": {"height_A": 0.47, "neighbours_A": {"Mo": [2.41, 2.43, 2.45, 2.46, 2.57, 2.61]}, "next_atom_beyond_those_A": 3.3, "Voronoi_volume_A3": 16.3, "from_the_nearest_Mo_site_A": 0.98, "Bader_charge_e": -1.14}, "emptiest_Mo_site_before_it_was_emptied": {"height_A": 0.62, "neighbours_A": {"Mo": [2.49, 2.53, 2.67, 2.68, 2.73, 2.73, 2.86, 2.99, 3.01, 3.09, 3.14, 3.23]}, "next_atom_beyond_those_A": 4.17, "Voronoi_volume_A3": 15.5}, "nearest_atom_to_that_site_now_A": 1.79, "S_to_that_A": 1.79, "over_the_lowest_form_eV": {"r²SCAN": 0.0}}, {"form": "B", "S": {"height_A": 1.72, "neighbours_A": {"Mo": [2.41, 2.44, 2.45, 2.55, 2.56, 2.77]}, "next_atom_beyond_those_A": 3.12, "Voronoi_volume_A3": 16.6, "from_the_nearest_Mo_site_A": 0.97, "Bader_charge_e": -1.13}, "emptiest_Mo_site_before_it_was_emptied": {"height_A": 1.72, "neighbours_A": {"Mo": [2.49, 2.66, 2.69, 2.73, 2.73, 2.73, 2.87, 3.01, 3.09, 3.14, 3.17]}, "next_atom_beyond_those_A": 3.35, "Voronoi_volume_A3": 16.4}, "nearest_atom_to_that_site_now_A": 1.82, "S_to_that_A": 1.82, "over_the_lowest_form_eV": {"r²SCAN": 0.31}}, {"form": "C", "S": {"height_A": 2.06, "neighbours_A": {"Mo": [2.36, 2.4, 2.41, 2.5, 2.61]}, "next_atom_beyond_those_A": 3.24, "Voronoi_volume_A3": 17.1, "from_the_nearest_Mo_site_A": 0.68, "Bader_charge_e": -1.07}, "emptiest_Mo_site_before_it_was_emptied": {"height_A": 1.72, "neighbours_A": {"Mo": [2.49, 2.66, 2.69, 2.73, 2.73, 2.73, 2.87, 3.01, 3.09, 3.14, 3.17]}, "next_atom_beyond_those_A": 3.35, "Voronoi_volume_A3": 16.4}, "nearest_atom_to_that_site_now_A": 2.07, "S_to_that_A": 2.17, "over_the_lowest_form_eV": {"r²SCAN": 0.79}}, {"form": "D", "S": {"height_A": 1.0, "neighbours_A": {"Mo": [2.27, 2.36, 2.4, 2.46, 2.53, 2.75]}, "next_atom_beyond_those_A": 3.06, "Voronoi_volume_A3": 15.2, "from_the_nearest_Mo_site_A": 1.31, "Bader_charge_e": -1.19}, "emptiest_Mo_site_before_it_was_emptied": {"height_A": 0.62, "neighbours_A": {"Mo": [2.49, 2.53, 2.67, 2.68, 2.73, 2.73, 2.86, 2.99, 3.01, 3.09, 3.14, 3.23]}, "next_atom_beyond_those_A": 4.17, "Voronoi_volume_A3": 15.5}, "nearest_atom_to_that_site_now_A": 2.12, "S_to_that_A": 2.87, "over_the_lowest_form_eV": {"r²SCAN": 1.06}}, {"form": "E", "S": {"height_A": 1.98, "neighbours_A": {"Mo": [2.41, 2.43, 2.49, 2.56, 2.65, 2.7, 2.8]}, "next_atom_beyond_those_A": 3.07, "Voronoi_volume_A3": 15.7, "from_the_nearest_Mo_site_A": 0.27, "Bader_charge_e": -1.17}, "emptiest_Mo_site_before_it_was_emptied": {"height_A": 2.33, "neighbours_A": {"Mo": [2.53, 2.69, 2.69, 2.72, 2.73, 2.73, 2.78, 3.01, 3.09, 3.13, 3.14, 3.19, 3.28]}, "next_atom_beyond_those_A": 3.98, "Voronoi_volume_A3": 16.2}, "nearest_atom_to_that_site_now_A": 2.13, "S_to_that_A": 3.01, "over_the_lowest_form_eV": {"r²SCAN": 1.21}}], "lowest_form_over_the_lowest_state_of_S_here_eV": {"r²SCAN": 0.89, "PBEsol": 0.92, "RPBE": 0.83}, "main_hops": [{"hop": 1, "between_forms": ["C", "B"], "atoms_that_move_A": [["S", 1.28]], "S_at_the_top": {"height_A": 1.98, "neighbours_A": {"Mo": [2.33, 2.38, 2.39, 2.55, 2.72]}, "next_atom_beyond_those_A": 3.23, "Voronoi_volume_A3": 17.5, "Bader_charge_e": -1.06}, "top_over_its_two_ends_eV": {"r²SCAN": [0.02, 0.5]}, "top_over_the_lowest_form_eV": {"r²SCAN": 0.81}}, {"hop": 2, "between_forms": ["E", "C"], "atoms_that_move_A": [["Mo", 2.74], ["Mo", 2.62]], "Mo_at_the_top": {"height_A": 1.44, "neighbours_A": {"Mo": [2.61, 2.67, 2.73, 2.74, 2.79, 2.85, 3.1, 3.12], "S": [2.64]}, "next_atom_beyond_those_A": 3.35, "Voronoi_volume_A3": 18.1, "Bader_charge_e": 0.13}, "top_over_its_two_ends_eV": {"r²SCAN": [0.6, 1.02]}, "top_over_the_lowest_form_eV": {"r²SCAN": 1.81}}, {"hop": 3, "between_forms": ["A", "D"], "atoms_that_move_A": [["S", 2.21], ["Mo", 2.0]], "S_at_the_top": {"height_A": 0.72, "neighbours_A": {"Mo": [2.28, 2.32, 2.35, 2.46, 2.56, 2.6, 2.81]}, "next_atom_beyond_those_A": 3.39, "Voronoi_volume_A3": 14.3, "Bader_charge_e": -1.24}, "top_over_its_two_ends_eV": {"r²SCAN": [1.96, 0.9]}, "top_over_the_lowest_form_eV": {"r²SCAN": 1.96}}], "lowest_route_along_[-111]": {"hops_in_a_repeat": 3, "repeat_A": {"[-111]": 2.73, "[2-57]": 0.0}, "highest_hop": 2, "migration_barrier_eV": {"r²SCAN": 1.81, "PBEsol": 1.61, "RPBE": 1.63}}, "lowest_route_along_[2-57]": {"hops_in_a_repeat": 18, "repeat_A": {"[-111]": 0.91, "[2-57]": 9.28}, "highest_hop": 3, "migration_barrier_eV": {"r²SCAN": 1.96, "PBEsol": 1.93, "RPBE": 1.79}}}, {"defect": "S as an interstitial, or on a site beside an interstitial Mo atom", "searched": {"PET-MAD": {"starts": 192, "forms": 58, "paths": 494}, "r²SCAN": {"forms": 4, "paths": 4, "further_tops_looked_at": 3}}, "forms": [{"form": "A", "S": {"height_A": 0.58, "neighbours_A": {"Mo": [2.31, 2.33, 2.34, 2.35, 2.44, 2.46, 2.59]}, "next_atom_beyond_those_A": 3.28, "Voronoi_volume_A3": 13.0, "from_the_nearest_Mo_site_A": 2.01, "Bader_charge_e": -1.24}, "over_the_lowest_form_eV": {"r²SCAN": 0.0}}, {"form": "B", "S": {"height_A": 1.49, "neighbours_A": {"Mo": [2.26, 2.27, 2.27, 2.46, 2.62, 2.68, 2.84]}, "next_atom_beyond_those_A": 3.22, "Voronoi_volume_A3": 13.6, "from_the_nearest_Mo_site_A": 1.34, "Bader_charge_e": -1.15}, "host_atoms_well_off_their_sites": 1, "over_the_lowest_form_eV": {"r²SCAN": 0.76}}, {"form": "C", "S": {"height_A": 2.04, "neighbours_A": {"Mo": [2.37, 2.38, 2.4, 2.48, 2.51, 2.51, 2.79, 3.03]}, "next_atom_beyond_those_A": 3.38, "Voronoi_volume_A3": 14.3, "from_the_nearest_Mo_site_A": 0.52, "Bader_charge_e": -1.2}, "Mo_atom_farthest_off_a_site": {"height_A": 0.86, "neighbours_A": {"Mo": [2.43, 2.48, 2.51, 2.52, 2.64, 2.66, 2.79, 2.89, 2.95]}, "next_atom_beyond_those_A": 3.23, "Voronoi_volume_A3": 14.8, "from_the_nearest_Mo_site_A": 1.62}, "S_to_that_A": 4.08, "host_atoms_well_off_their_sites": 2, "over_the_lowest_form_eV": {"r²SCAN": 2.04}}], "lowest_form_over_the_lowest_state_of_S_here_eV": {"r²SCAN": 0.0, "PBEsol": 0.0, "RPBE": 0.0}, "main_hops": [{"hop": 1, "between_forms": ["A", "A"], "atoms_that_move_A": [["S", 2.73]], "S_at_the_top": {"height_A": 0.66, "neighbours_A": {"Mo": [2.22, 2.23, 2.36, 2.38, 2.45, 2.73]}, "next_atom_beyond_those_A": 3.08, "Voronoi_volume_A3": 13.7, "Bader_charge_e": -1.15}, "top_over_its_two_ends_eV": {"r²SCAN": [0.72, 0.72]}, "top_over_the_lowest_form_eV": {"r²SCAN": 0.72}}, {"hop": 2, "between_forms": ["C", "B"], "atoms_that_move_A": [["S", 2.37], ["Mo", 1.86], ["Mo", 1.59]], "S_at_the_top": {"height_A": 1.58, "neighbours_A": {"Mo": [2.29, 2.32, 2.37, 2.42, 2.46, 2.53]}, "next_atom_beyond_those_A": 3.04, "Voronoi_volume_A3": 14.0, "Bader_charge_e": -1.2}, "top_over_its_two_ends_eV": {"r²SCAN": [0.62, 1.9]}, "top_over_the_lowest_form_eV": {"r²SCAN": 2.66}}], "lowest_route_along_[-111]": {"hops_in_a_repeat": 1, "repeat_A": {"[-111]": 2.73, "[2-57]": 0.0}, "highest_hop": 1, "migration_barrier_eV": {"r²SCAN": 0.72, "PBEsol": 0.71, "RPBE": 0.65}}, "lowest_route_along_[2-57]": {"hops_in_a_repeat": 8, "repeat_A": {"[-111]": 0.91, "[2-57]": 9.28}, "highest_hop": 2, "migration_barrier_eV": {"r²SCAN": 2.66, "PBEsol": 2.59, "RPBE": 2.43}}}], "result": {"in the perfect crystal": {"carried_in_r²SCAN_by": "S as an interstitial, or on a site beside an interstitial Mo atom", "activation_energy_eV": {"r²SCAN": 2.89, "PBEsol": 3.12, "RPBE": 2.75}}, "along [-111]": {"carried_in_r²SCAN_by": "S as an interstitial, or on a site beside an interstitial Mo atom", "activation_energy_eV": {"r²SCAN": 0.72, "PBEsol": 0.71, "RPBE": 0.65}}, "along [2-57]": {"carried_in_r²SCAN_by": "S as an interstitial, or on a site beside an interstitial Mo atom", "activation_energy_eV": {"r²SCAN": 2.66, "PBEsol": 2.59, "RPBE": 2.43}}, "segregation_energy_eV_negative_if_bound": {"r²SCAN": -2.1, "PBEsol": -1.81, "RPBE": -1.83}, "easiest_top_over_the_lowest_state_in_the_perfect_crystal_eV": {"r²SCAN": -1.38, "PBEsol": -1.09, "RPBE": -1.18}, "easiest_direction_less_the_perfect_crystal_eV": {"r²SCAN": -2.17, "PBEsol": -2.4, "RPBE": -2.1}, "agreement": "The methods agree on the sign. In r²SCAN, PBEsol and RPBE the activation energy is lower along the boundary. They span 0.30 eV, or 12% of the largest.", "with_the_segregation_energy_counted": {"about": "That difference plus the segregation energy is the change in the activation energy of the flux of S, while it's dilute and in equilibrium with the perfect crystal. A strongly bound one soon fills its sites, and then gains less.", "easiest_direction_less_the_perfect_crystal_eV": {"r²SCAN": -4.27, "PBEsol": -4.21, "RPBE": -3.93}, "agreement": "The methods agree on the sign. In r²SCAN, PBEsol and RPBE that flux has a lower activation energy along the boundary. They span 0.34 eV, or 8% of the largest."}, "log10_rates": {"about": "The common logarithm of (kT/h) exp(−E/kT), per second, with that activation energy as E. The prefactor is assumed, and entropies and correlation are left out, so it may be off by a few powers of ten.", "at_100_C": {"easiest direction": {"r²SCAN": 3.2, "PBEsol": 3.3, "RPBE": 4.1, "spread": 0.9}, "perfect crystal": {"r²SCAN": -26.1, "PBEsol": -29.2, "RPBE": -24.3, "spread": 4.9}}, "at_400_C": {"easiest direction": {"r²SCAN": 7.8, "PBEsol": 7.8, "RPBE": 8.3, "spread": 0.5}, "perfect crystal": {"r²SCAN": -8.5, "PBEsol": -10.2, "RPBE": -7.4, "spread": 2.8}}}}, "structures": {"of": "S as an interstitial, or on a site beside an interstitial Mo atom, at the boundary, relaxed in r²SCAN", "cell_A": [[10.9146, 0.0, 0.0], [-4.5478, 9.2756, 0.0], [0.0, 0.0, 25.2111]], "boundary_at_z_A": 12.61, "symbols": "Mo Mo Mo Mo Mo Mo Mo Mo Mo Mo Mo Mo Mo Mo Mo Mo Mo Mo Mo Mo Mo Mo Mo Mo Mo Mo Mo Mo Mo Mo Mo Mo Mo Mo Mo Mo Mo Mo Mo Mo Mo Mo Mo Mo Mo Mo Mo Mo Mo Mo Mo Mo Mo Mo Mo Mo Mo Mo Mo Mo Mo Mo Mo Mo Mo Mo Mo Mo Mo Mo Mo Mo Mo Mo Mo Mo Mo Mo Mo Mo Mo Mo Mo Mo Mo Mo Mo Mo Mo Mo Mo Mo Mo Mo Mo Mo Mo Mo Mo Mo Mo Mo Mo Mo Mo Mo Mo Mo Mo Mo Mo Mo Mo Mo Mo Mo Mo Mo Mo Mo Mo Mo Mo Mo Mo Mo Mo Mo Mo Mo Mo Mo Mo Mo Mo Mo Mo Mo Mo Mo Mo Mo Mo Mo Mo Mo Mo Mo Mo Mo Mo Mo Mo Mo Mo Mo Mo Mo Mo Mo S", "lowest_form_A": [[1.45, 1.66, 0.62], [0.68, 4.21, 0.9], [2.59, 6.84, 1.72], [2.14, 2.2, 23.5], [1.14, 8.85, 24.31], [1.9, 6.3, 24.59], [4.18, 1.66, 0.62], [3.41, 4.21, 0.9], [5.32, 6.84, 1.72], [4.87, 2.2, 23.5], [3.86, 8.85, 24.31], [4.63, 6.3, 24.59], [6.9, 1.66, 0.62], [6.14, 4.21, 0.9], [8.05, 6.84, 1.72], [7.6, 2.2, 23.5], [6.59, 8.85, 24.31], [7.36, 6.3, 24.59], [9.63, 1.66, 0.62], [8.87, 4.21, 0.9], [10.78, 6.84, 1.72], [10.32, 2.2, 23.5], [9.32, 8.85, 24.31], [10.09, 6.3, 24.59], [1.56, 9.23, 2.32], [2.45, 2.5, 2.93], [1.6, 4.96, 3.44], [3.4, 7.46, 4.15], [1.57, 0.68, 4.76], [0.64, 3.18, 5.36], [2.49, 5.66, 5.96], [1.56, 8.16, 6.61], [2.48, 1.38, 7.19], [1.56, 3.88, 7.81], [0.65, 6.37, 8.43], [2.48, 8.86, 9.07], [0.66, 2.07, 9.62], [2.49, 4.59, 10.29], [1.48, 6.98, 10.88], [2.34, 0.27, 11.5], [1.67, 2.91, 12.0], [2.2, 7.64, 13.22], [2.96, 5.11, 13.47], [0.99, 2.52, 14.36], [2.08, 0.1, 14.92], [1.18, 6.78, 15.55], [2.0, 4.37, 16.11], [0.23, 1.83, 16.79], [2.09, 8.59, 17.44], [2.98, 6.1, 18.0], [1.12, 3.61, 18.6], [2.06, 1.09, 19.27], [1.12, 7.87, 19.86], [2.04, 5.37, 20.45], [2.96, 2.86, 21.07], [1.16, 0.35, 21.76], [2.92, 7.17, 22.28], [1.11, 4.61, 22.89], [4.29, 9.23, 2.32], [5.18, 2.5, 2.93], [4.32, 4.96, 3.44], [6.13, 7.45, 4.14], [4.3, 0.68, 4.75], [3.37, 3.18, 5.36], [5.22, 5.66, 5.95], [4.29, 8.16, 6.6], [5.22, 1.38, 7.2], [4.29, 3.88, 7.81], [3.38, 6.37, 8.43], [5.18, 8.87, 9.12], [3.39, 2.07, 9.6], [5.2, 4.6, 10.29], [4.19, 7.01, 10.89], [5.3, 0.27, 11.39], [4.42, 2.85, 11.97], [4.92, 7.62, 13.22], [5.68, 5.08, 13.46], [3.75, 2.67, 14.5], [4.9, 0.03, 15.14], [3.91, 6.8, 15.56], [4.78, 4.39, 16.13], [2.94, 1.84, 16.84], [4.8, 8.6, 17.4], [5.71, 6.1, 18.0], [3.85, 3.62, 18.61], [4.79, 1.09, 19.27], [3.86, 7.87, 19.86], [4.77, 5.37, 20.45], [5.69, 2.86, 21.07], [3.89, 0.35, 21.77], [5.65, 7.17, 22.28], [3.84, 4.61, 22.89], [7.02, 9.23, 2.32], [7.91, 2.5, 2.93], [7.05, 4.96, 3.44], [8.85, 7.46, 4.15], [7.03, 0.68, 4.76], [6.1, 3.18, 5.36], [7.94, 5.66, 5.96], [7.01, 8.17, 6.61], [7.95, 1.38, 7.2], [7.02, 3.88, 7.81], [6.1, 6.37, 8.43], [7.88, 8.85, 9.07], [6.14, 2.08, 9.61], [7.93, 4.6, 10.28], [6.91, 7.0, 10.88], [7.92, 0.36, 11.64], [7.15, 2.89, 12.0], [7.6, 7.59, 13.22], [8.42, 5.1, 13.47], [6.52, 2.51, 14.38], [7.55, 0.06, 14.97], [6.65, 6.8, 15.55], [7.49, 4.34, 16.07], [5.7, 1.86, 16.83], [7.52, 8.6, 17.38], [8.44, 6.1, 18.0], [6.6, 3.61, 18.61], [7.53, 1.09, 19.27], [6.58, 7.88, 19.85], [7.5, 5.37, 20.45], [8.42, 2.86, 21.07], [6.62, 0.35, 21.77], [8.38, 7.17, 22.28], [6.57, 4.61, 22.89], [9.75, 9.23, 2.32], [10.64, 2.5, 2.93], [9.78, 4.96, 3.44], [11.58, 7.45, 4.14], [9.76, 0.68, 4.75], [8.83, 3.18, 5.36], [10.68, 5.66, 5.95], [9.74, 8.16, 6.6], [10.67, 1.38, 7.2], [9.74, 3.88, 7.82], [8.83, 6.36, 8.42], [10.63, 8.85, 9.07], [8.86, 2.07, 9.64], [10.68, 4.59, 10.28], [9.65, 6.98, 10.87], [10.62, 0.36, 11.64], [9.88, 2.91, 11.99], [10.37, 7.62, 13.2], [11.14, 5.12, 13.47], [9.22, 2.47, 14.35], [10.27, 0.06, 14.94], [9.36, 6.79, 15.55], [10.2, 4.34, 16.08], [8.42, 1.83, 16.8], [10.24, 8.59, 17.41], [11.16, 6.1, 18.0], [9.32, 3.61, 18.59], [10.25, 1.09, 19.26], [9.3, 7.87, 19.86], [10.23, 5.37, 20.45], [11.14, 2.86, 21.06], [9.35, 0.35, 21.76], [11.11, 7.17, 22.28], [9.3, 4.61, 22.89], [3.87, 0.78, 13.18]], "top_of_the_easiest_route_A": [[1.45, 1.66, 0.62], [0.68, 4.21, 0.9], [2.59, 6.84, 1.72], [2.14, 2.2, 23.5], [1.14, 8.85, 24.31], [1.9, 6.3, 24.59], [4.18, 1.66, 0.62], [3.41, 4.21, 0.9], [5.32, 6.84, 1.72], [4.87, 2.2, 23.5], [3.86, 8.85, 24.31], [4.63, 6.3, 24.59], [6.9, 1.66, 0.62], [6.14, 4.21, 0.9], [8.05, 6.84, 1.72], [7.6, 2.2, 23.5], [6.59, 8.85, 24.31], [7.36, 6.3, 24.59], [9.63, 1.66, 0.62], [8.87, 4.21, 0.9], [10.78, 6.84, 1.72], [10.32, 2.2, 23.5], [9.32, 8.85, 24.31], [10.09, 6.3, 24.59], [1.57, 9.24, 2.31], [2.46, 2.51, 2.93], [1.6, 4.96, 3.44], [3.41, 7.46, 4.14], [1.57, 0.69, 4.75], [0.65, 3.19, 5.35], [2.5, 5.67, 5.95], [1.58, 8.17, 6.59], [2.49, 1.4, 7.19], [1.57, 3.89, 7.81], [0.66, 6.38, 8.42], [2.51, 8.87, 9.03], [0.68, 2.1, 9.63], [2.51, 4.61, 10.27], [1.5, 6.99, 10.87], [2.43, 0.35, 11.56], [1.7, 2.93, 11.99], [2.2, 7.69, 13.22], [2.94, 5.15, 13.47], [1.0, 2.49, 14.36], [2.06, 0.07, 14.99], [1.17, 6.77, 15.57], [1.98, 4.36, 16.1], [0.21, 1.83, 16.8], [2.08, 8.57, 17.45], [2.97, 6.08, 18.0], [1.11, 3.6, 18.6], [2.04, 1.08, 19.28], [1.12, 7.86, 19.87], [2.03, 5.36, 20.46], [2.95, 2.86, 21.07], [1.15, 0.35, 21.77], [2.92, 7.16, 22.28], [1.11, 4.61, 22.89], [4.3, 9.24, 2.31], [5.19, 2.51, 2.93], [4.33, 4.96, 3.44], [6.13, 7.46, 4.14], [4.3, 0.69, 4.74], [3.38, 3.19, 5.35], [5.23, 5.67, 5.95], [4.31, 8.18, 6.6], [5.23, 1.39, 7.18], [4.3, 3.9, 7.8], [3.4, 6.38, 8.42], [5.2, 8.89, 9.11], [3.41, 2.08, 9.6], [5.23, 4.63, 10.26], [4.22, 7.03, 10.88], [5.25, 0.21, 11.23], [4.4, 2.94, 11.95], [4.93, 7.64, 13.22], [5.68, 5.09, 13.46], [3.64, 2.61, 14.46], [4.81, -0.01, 15.24], [3.9, 6.78, 15.56], [4.75, 4.35, 16.09], [2.93, 1.82, 16.85], [4.78, 8.59, 17.4], [5.7, 6.09, 18.0], [3.84, 3.61, 18.61], [4.78, 1.08, 19.29], [3.85, 7.86, 19.87], [4.76, 5.36, 20.46], [5.68, 2.86, 21.07], [3.88, 0.34, 21.78], [5.65, 7.16, 22.28], [3.84, 4.61, 22.9], [7.02, 9.24, 2.32], [7.92, 2.51, 2.93], [7.06, 4.96, 3.44], [8.86, 7.46, 4.14], [7.04, 0.69, 4.75], [6.11, 3.19, 5.35], [7.95, 5.67, 5.95], [7.02, 8.18, 6.61], [7.97, 1.39, 7.19], [7.04, 3.9, 7.8], [6.12, 6.39, 8.43], [7.91, 8.89, 9.12], [6.16, 2.1, 9.58], [7.95, 4.62, 10.28], [6.95, 7.03, 10.89], [7.98, 0.37, 11.61], [7.18, 2.88, 11.96], [7.67, 7.65, 13.22], [8.42, 5.12, 13.46], [6.5, 2.49, 14.39], [7.58, 0.04, 15.0], [6.63, 6.78, 15.55], [7.48, 4.34, 16.08], [5.68, 1.85, 16.86], [7.5, 8.59, 17.4], [8.42, 6.08, 18.0], [6.58, 3.61, 18.61], [7.52, 1.08, 19.27], [6.57, 7.86, 19.86], [7.49, 5.36, 20.45], [8.41, 2.86, 21.07], [6.61, 0.34, 21.77], [8.37, 7.16, 22.28], [6.56, 4.61, 22.89], [9.75, 9.24, 2.31], [10.64, 2.51, 2.93], [9.78, 4.96, 3.44], [11.59, 7.46, 4.14], [9.76, 0.69, 4.75], [8.84, 3.19, 5.36], [10.68, 5.67, 5.95], [9.74, 8.17, 6.59], [10.69, 1.39, 7.2], [9.76, 3.89, 7.81], [8.84, 6.38, 8.42], [10.63, 8.85, 8.99], [8.88, 2.08, 9.63], [10.68, 4.62, 10.27], [9.66, 7.01, 10.89], [10.65, 0.39, 11.66], [9.88, 2.94, 11.99], [10.39, 7.72, 13.21], [11.13, 5.16, 13.45], [9.21, 2.48, 14.34], [10.26, 0.06, 14.95], [9.35, 6.79, 15.56], [10.19, 4.34, 16.07], [8.41, 1.82, 16.8], [10.21, 8.56, 17.49], [11.15, 6.08, 18.02], [9.3, 3.6, 18.59], [10.24, 1.08, 19.26], [9.29, 7.86, 19.87], [10.22, 5.36, 20.46], [11.13, 2.86, 21.07], [9.34, 0.34, 21.77], [11.1, 7.16, 22.28], [9.3, 4.61, 22.9], [4.9, 1.02, 13.26]]}, "run_times": ["search for forms and paths on the learned potential PET-MAD, 22 runs (127 to 161 atoms): 2 to 713 s each on 8 vCPUs (AMD EPYC, Intel Xeon).", "search for forms and paths on the learned potential PET-MAD, 2 runs (159 to 161 atoms): 2,959 to 3,264 s each on 16 vCPUs (AMD EPYC, Intel Xeon).", "force constants on the learned potential PET-MAD, from which DFT's optimiser starts, 15 runs (159 to 161 atoms): 35 to 262 s each on 8 vCPUs (AMD EPYC, Intel Xeon).", "r²SCAN relaxations of forms, paths and saddles in the DFT code, 20 runs (159 to 161 atoms): 12 to 220 s each on one H100.", "r²SCAN single point, with a search for lower electronic states, in the DFT code, 17 runs (128 to 161 atoms): 33 to 59 s each on one H100.", "PBEsol stresses of the perfect crystal, for its lattice, in the DFT code (1 atoms): 5 s on 16 vCPUs (AMD EPYC).", "PBEsol single point, with a search for lower electronic states, in the DFT code, 10 runs (128 to 161 atoms): 22 to 28 s each on one H100.", "RPBE stresses of the perfect crystal, for its lattice, in the DFT code (1 atoms): 4 s on 16 vCPUs (AMD EPYC).", "RPBE single point, with a search for lower electronic states, in the DFT code, 10 runs (128 to 161 atoms): 16 to 30 s each on one H100.", "r²SCAN relaxations of forms, paths and saddles in the DFT code (161 atoms): 6,145 s on 16 vCPUs (Intel Xeon 6975P-C).", "r²SCAN single point, with a search for lower electronic states, in the DFT code (160 atoms): 41 s on one H200.", "PBEsol single point, with a search for lower electronic states, in the DFT code (160 atoms): 30 s on one H200.", "RPBE single point, with a search for lower electronic states, in the DFT code (160 atoms): 20 s on one H200.", "r²SCAN relaxations of forms, paths and saddles in the DFT code, 3 runs (128 to 129 atoms): 614 to 1,434 s each on 8 vCPUs (AMD EPYC, AMD EPYC 9755).", "r²SCAN single point, with a search for lower electronic states, in the DFT code (128 atoms): 265 s on 16 vCPUs (AMD EPYC).", "PBEsol single point, with a search for lower electronic states, in the DFT code (128 atoms): 143 s on 16 vCPUs (AMD EPYC).", "RPBE single point, with a search for lower electronic states, in the DFT code (128 atoms): 108 s on 16 vCPUs (AMD EPYC)."]}